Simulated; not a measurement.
{"formula": "C9H9BrO3", "space_group": "P2_1", "property": "refractive index and optical absorption", "method": {"name": "r²SCAN+rVV10 by independent particles, moved to HSE06's gap, without excitons, local fields, phonons or spin–orbit coupling", "program": "dft", "known_error": "In our tests on three crystals of molecules or rare-gas atoms the refractive index was 6 to 9% too high, partly because their relaxed cells are denser than the measured ones."}, "notes": ["The onsets rest on HSE06's gap, which is too narrow in such crystals, and leave out excitons, which lower a real edge and so take back much of that error, or reverse it. In our two tests, that gap lay 0.3 and 0.4 eV above the measured edge of absorption.", "Coordinates of k are in the reciprocal axes of the conventional cell.", "The remaining notes are on the crystal's structure and ground state.", "In a crystal of molecules, the gap in r²SCAN+rVV10 was typically 35 to 45% narrower than by G₀W₀ in our tests."], "values": {"refractive_index_at_long_wavelengths": 1.72, "electronic_permittivity": 2.97, "refractive_index_at_589_nm": 1.76, "refractive_index_at_589_nm_by_polarisation": {"along b": 1.72, "at 37° from c": 1.75, "at 48° from a": 1.81}, "birefringence_at_long_wavelengths": 0.086, "birefringence_at_589_nm": 0.096, "abbe_number": 28, "onset_of_direct_absorption_at_1_per_μm_eV": 4.8, "onset_above_band_gap_eV": 0.2, "onset_of_direct_absorption_at_10_per_μm_eV": 4.93, "direct_absorption_at_589_nm_per_μm": 0, "efficiency_of_an_ideal_solar_cell_0.5_μm_thick_by_direct_absorption_percent": 0.0}, "structure": {"cell": {"a": 6.524, "b": 4.694, "c": 14.896, "beta": 101.44}, "sites": [["C", "2a", 0.0193, 0, 0.3869], ["C", "2a", 0.1996, 0.8677, 0.0728], ["C", "2a", 0.2057, 0.4233, 0.6551], ["C", "2a", 0.2405, 0.7384, 0.1579], ["C", "2a", 0.3435, 0.5124, 0.5888], ["C", "2a", 0.3448, 0.0642, 0.0532], ["C", "2a", 0.4205, 0.7928, 0.223], ["C", "2a", 0.4377, 0.4911, 0.7985], ["C", "2a", 0.4757, 0.6271, 0.8834], ["H", "2a", 0.0364, 0.23, 0.3954], ["H", "2a", 0.0667, 0.8988, 0.4537], ["H", "2a", 0.0584, 0.8206, 0.0233], ["H", "2a", 0.1211, 0.9279, 0.3416], ["H", "2a", 0.2218, 0.1926, 0.6648], ["H", "2a", 0.3165, 0.1723, -0.0125], ["H", "2a", 0.3636, 0.781, 0.8981], ["H", "2a", 0.447, 0.6784, 0.2873], ["H", "2a", 0.5014, 0.8199, 0.5533], ["O", "2a", 0.2573, 0.5668, 0.7402], ["O", "2a", 0.3615, 0.3564, 0.5249], ["O", "2a", 0.4251, 0.7671, 0.6032], ["Br", "2a", 0.0433, 0.4798, 0.1902]], "relaxed_in": "r²SCAN+rVV10", "starting_structure": "a measured one from the Crystallography Open Database"}, "ground_state": {"method": "r²SCAN+rVV10", "program": "dft", "energy_above_hull_meV_per_atom": 218, "magnetic_order": "none"}, "notes_on_the_results": {"notes": ["Every transition is moved up by 0.89 eV, which makes the least direct gap 4.80 eV, as in HSE06. The band gap in HSE06 is 4.60 eV, and without phonons nothing is absorbed between the two.", "The transition across r²SCAN+rVV10's least direct gap, at a point near k = (0.49, 0.47, 0.01), is weak: its Kane energy 2|p|²/m is 0.28 eV, as a mean over polarisations. Several states lie at each end, and the Kane energy is summed over those at one end. The first transition at that point whose mean Kane energy is 1 eV or more lies 0.53 eV higher.", "Some polarisation reaches 1 per μm at 4.80 eV, and at 4.90 eV all of them do, a spread of 0.10 eV. The first polarisation lies at 24° from a and the last at 32° from c, 86° apart.", "Up to 12 eV, the mean ε₂, smoothed by 0.1 eV, has 6 peaks, of which the lowest in energy and the most prominent are 3.7 at 5.6 eV, 3.0 at 6.0 eV, 1.9 at 8.6 eV and 2.9 at 11.1 eV.", "The remaining notes are on the crystal's structure and ground state.", "Its volume ends 9% smaller than in the measured structure from which it began. The calculation leaves out thermal and zero-point expansion."]}, "run_times": {"this_property": ["HSE06 single point with band energies (44 atoms, 12 k-points, bands at 8 k-points): 27 s on 16 vCPUs (AMD EPYC).", "r²SCAN+rVV10 single point with independent-particle optics (44 atoms, 40 k-points, 20-point k-mesh for the optics, 178 bands, k·p interpolation between the k-points): 33 s on 16 vCPUs (AMD EPYC).", "r²SCAN+rVV10 single point with independent-particle optics (44 atoms, 40 k-points, 1 k-point for the optics, 67 empty bands): 24 s on 16 vCPUs (AMD EPYC).", "Together these used 22 vCPU-minutes."]}}